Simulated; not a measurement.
{"formula": "Pt8In2Bi", "space_group": "P4/mmm", "property": "relaxed structure and formation energy", "method": {"name": "r²SCAN", "program": "dft", "known_error": "On alloys and other crystals with few anions or none in our tests, it missed measured formation enthalpies by 0.05 eV per atom and volumes by 1.5% on average. Its competing phases and elements may have used any of our builds. Put on one zero, their energies agreed within 0.13 meV per atom in nine of ten, but about one magnetic run in fifty ended in another state."}, "notes": ["A learned potential took the relaxation's first steps, and DFT finished it. No distortion of lower symmetry was looked for, except any that an order of spins or orbitals brings, so the crystal may be unstable against one.", "The values with spin–orbit coupling rest on a further run, with no atom moved. All the others leave it out. In our tests on four compounds of Pb, formation energies lay 0.12 eV per atom below measured enthalpies on average without the coupling, and 0.03 below with it.", "The hull is built from a list of measured and predicted phases of these elements, in the same method. Most of those were relaxed by a learned potential and then loosely by DFT, which in a few left the potential's cell as it was.", "In our tests the cohesive energies of 22 transition metals missed by 0.4 eV per atom on average, and a compound carries its elements' errors in proportion.", "Without spin–orbit coupling, which lowers free atoms of Tl, Pb, Bi and Po, the cohesive energy is too high.", "The states at the Fermi level are averaged over about 0.1 eV.", "A label such as Pt1 counts that element's sites, in the structure's order.", "The formation energy is relative to fcc Pt, tetragonal In and rhombohedral Bi.", "Our list of phases has no other structure of this formula, so none was compared."], "structure": {"cell": {"a": 4.018, "c": 11.892}, "sites": [["Pt", "2e", 0, 0.5, 0.5], ["Pt", "2g", 0, 0, 0.3322], ["Pt", "4i", 0, 0.5, 0.1641], ["In", "2h", 0.5, 0.5, 0.3315], ["Bi", "1a", 0, 0, 0]], "relaxed_in": "r²SCAN", "before_relaxation": {"source": "a guess, made by putting other elements into another crystal's structure, and relaxing or resizing it with learned potentials", "space_group": "P4/mmm", "cell": {"a": 4.024, "c": 11.908}, "sites": [["Pt", "2e", 0, 0.5, 0.5], ["Pt", "2g", 0, 0, 0.3337], ["Pt", "4i", 0, 0.5, 0.1655], ["In", "2h", 0.5, 0.5, 0.3313], ["Bi", "1a", 0, 0, 0]]}}, "values": {"formation_energy_eV_per_atom": -0.334, "energy_above_hull_meV_per_atom": 31, "cohesive_energy_eV_per_atom": 5.11, "band_gap_eV": 0.0, "states_at_fermi_level_per_eV_per_atom": 0.46, "unenhanced_sommerfeld_coefficient_mJ_per_K2_per_mol_of_atoms": 1.09, "density_g_per_cm3": 17.3, "volume_Å3_per_atom": 17.45, "magnetic_order": "none", "formation_energy_with_spin_orbit_eV_per_atom": -0.277, "band_gap_with_spin_orbit_eV": 0.0, "states_at_fermi_level_with_spin_orbit_per_eV_per_atom": 0.41, "dimensions_of_bonding": 3, "is_polar": false, "nearest_neighbours_Å": {"Pt–Bi": 2.8, "Pt–In": 2.83, "Pt–Pt": 2.83}, "neighbours": {"Pt1": "8 Pt (4 at 2.83 and 4 at 2.84 Å) and 4 In at 2.84 Å [cuboctahedron]", "Pt2": "8 Pt at 2.83 Å and 4 In at 2.84 Å [cuboctahedron]", "Pt3": "2 Bi at 2.80 Å, 2 In at 2.83 Å and 6 Pt (2 at 2.83 and 4 at 2.84 Å)", "In": "12 Pt (4 at 2.83 and 8 at 2.84 Å) [cuboctahedron]", "Bi": "8 Pt at 2.80 Å [distorted cube]"}, "lowest_mixture_of_other_formulas": [{"formula": "Pt3In", "space_group": "Pm-3m", "share_of_atoms": 0.727, "formation_energy_eV_per_atom": -0.433, "structure_is_from": "the Materials Project"}, {"formula": "PtBi", "space_group": "P6_3/mmc", "share_of_atoms": 0.182, "formation_energy_eV_per_atom": -0.277, "structure_is_from": "the Materials Project"}, {"formula": "Pt", "share_of_atoms": 0.091}], "energy_above_that_mixture_meV_per_atom": 31}, "notes_on_the_results": {"notes": ["The relaxed crystal is itself among the listed phases, one built by analogy with a form of Pt₈In₂As.", "No lower state came from starting with parallel or opposed spins."]}, "run_times": {"relaxation_and_ground_state": ["The learned potential PET-MAD, first guess at the structure, which DFT may not use (11 atoms): 10 s on 4 vCPUs (Intel Xeon).", "r²SCAN single point, 9 runs (11 atoms): from 8 s (196 k-points, light settings) to 18 s (432 k-points) on 4 vCPUs, summing to 2.0 min.", "r²SCAN single point, 4 runs (spin-polarised, light settings): from 12 s (11 atoms, 243 k-points) to 21 s (22 atoms, 108 k-points) on 16 vCPUs, summing to 64 s.", "r²SCAN relaxation (11 atoms, 243 k-points, 5 steps): 6 s on 16 vCPUs (AMD EPYC).", "r²SCAN single point with band energies (11 atoms, 256 k-points, bands at 115 k-points): 10 s on 16 vCPUs (AMD EPYC).", "r²SCAN single point with density of states (11 atoms, 147 k-points, 1,176-point k-mesh for the density of states): 10 s on 16 vCPUs (AMD EPYC).", "r²SCAN+SOC single point with density of states (11 atoms, 147 k-points, 1,176-point k-mesh for the density of states): 25 s on 16 vCPUs (AMD EPYC).", "Together these used 39 vCPU-minutes."]}}